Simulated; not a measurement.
{"formula": "Ba3Rh2Ga9", "space_group": "Immm", "property": "relaxed structure and formation energy", "method": {"name": "r²SCAN", "program": "dft", "known_error": "On alloys and other crystals with few anions or none in our tests, it missed measured formation enthalpies by 0.05 eV per atom and volumes by 1.5% on average. Its competing phases and elements may have used any of our builds. Put on one zero, their energies agreed within 0.13 meV per atom in nine of ten, but about one magnetic run in fifty ended in another state."}, "notes": ["A learned potential took the relaxation's first steps, and DFT finished it. No distortion of lower symmetry was looked for, except any that an order of spins or orbitals brings, so the crystal may be unstable against one.", "The hull is built from a list of measured and predicted phases of these elements, in the same method. Most of those were relaxed by a learned potential and then loosely by DFT, which in a few left the potential's cell as it was.", "In our tests the cohesive energies of 22 transition metals missed by 0.4 eV per atom on average, and a compound carries its elements' errors in proportion.", "The states at the Fermi level are averaged over about 0.1 eV.", "A label such as Ba1 counts that element's sites, in the structure's order.", "The formation energy is relative to bcc Ba, fcc Rh and α-Ga.", "Our list of phases has no other structure of this formula, so none was compared."], "structure": {"cell": {"a": 4.355, "b": 11.417, "c": 12.711}, "sites": [["Ba", "2a", 0, 0, 0], ["Ba", "4i", 0, 0, 0.302], ["Rh", "4h", 0, 0.228, 0.5], ["Ga", "2d", 0.5, 0, 0.5], ["Ga", "8l", 0, 0.2946, 0.1092], ["Ga", "8l", 0, 0.3188, 0.3228]], "relaxed_in": "r²SCAN", "before_relaxation": {"source": "a calculated one from the Alexandria database", "space_group": "Immm", "cell": {"a": 4.414, "b": 11.378, "c": 12.913}, "sites": [["Ba", "2a", 0, 0, 0], ["Ba", "4i", 0, 0, 0.3062], ["Rh", "4h", 0, 0.2299, 0.5], ["Ga", "2d", 0.5, 0, 0.5], ["Ga", "8l", 0, 0.2911, 0.1091], ["Ga", "8l", 0, 0.3233, 0.3226]]}}, "values": {"formation_energy_eV_per_atom": -0.514, "energy_above_hull_meV_per_atom": 101, "cohesive_energy_eV_per_atom": 3.55, "band_gap_eV": 0.0, "states_at_fermi_level_per_eV_per_atom": 0.35, "unenhanced_sommerfeld_coefficient_mJ_per_K2_per_mol_of_atoms": 0.84, "density_g_per_cm3": 6.54, "volume_Å3_per_atom": 22.57, "magnetic_order": "none", "dimensions_of_bonding": 3, "is_polar": false, "nearest_neighbours_Å": {"Rh–Ga": 2.48, "Ga–Ga": 2.68, "Ba–Ga": 3.33}, "neighbours": {"Ba1": "12 Ga (4 at 3.64 and 8 at 3.75 Å), 4 Rh at 3.79 Å and 4 Ba (2 at 3.84 and 2 at 4.36 Å)", "Ba2": "12 Ga at 3.33 to 3.65 Å, 2 Rh at 3.62 Å and 1 Ba at 3.84 Å", "Rh": "8 Ga (2 at 2.48, 4 at 2.59 and 2 at 3.39 Å) and 4 Ba (2 at 3.62 and 2 at 3.79 Å)", "Ga1": "4 Ga at 2.72 Å, 4 Ba at 3.33 Å and 4 Rh at 3.39 Å", "Ga2": "2 Rh at 2.59 Å, 5 Ga at 2.68 to 2.77 Å and 3 Ba (2 at 3.39 and 1 at 3.64 Å)", "Ga3": "1 Rh at 2.48 Å, 3 Ga (2 at 2.68 and 1 at 2.73 Å) and 5 Ba (2 at 3.40, 1 at 3.65 and 2 at 3.75 Å) [2 more Ga at 3.26 Å]"}, "lowest_mixture_of_other_formulas": [{"formula": "BaRh2Ga3", "space_group": "Cmcm", "share_of_atoms": 0.429, "formation_energy_eV_per_atom": -0.721, "structure_is_from": "OQMD"}, {"formula": "BaGa4", "space_group": "I4/mmm", "share_of_atoms": 0.357, "formation_energy_eV_per_atom": -0.509, "structure_is_from": "the Materials Project"}, {"formula": "BaGa2", "space_group": "P6/mmm", "share_of_atoms": 0.214, "formation_energy_eV_per_atom": -0.577, "structure_is_from": "the Materials Project"}], "energy_above_that_mixture_meV_per_atom": 101}, "notes_on_the_results": {"notes": ["No lower state came from starting with parallel or opposed spins."]}, "run_times": {"relaxation_and_ground_state": ["The learned potential PET-MAD, first guess at the structure, which DFT may not use (14 atoms): 12 s on 4 vCPUs (Intel Xeon).", "r²SCAN single point, 5 runs (14 atoms): from 9 s (96 k-points, light settings) to 41 s (40 k-points, spin-polarised) on 4 vCPUs, summing to 1.8 min.", "r²SCAN single point, 5 runs: from 12 s to 21 s (both of those: 28 atoms, 48 k-points, spin-polarised, light settings) on 16 vCPUs, summing to 77 s.", "r²SCAN relaxation, 2 runs (14 atoms): 13 s (135 k-points, 6 steps) and 22 s (288 k-points, 5 steps) on 16 vCPUs (AMD EPYC).", "r²SCAN single point with band energies (14 atoms, 135 k-points, bands at 126 k-points): 20 s on 16 vCPUs (AMD EPYC).", "Together these used 43 vCPU-minutes."]}}